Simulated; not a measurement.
{"formula": "Pd2Ag5", "space_group": "C2/m", "property": "Bader charges", "method": {"name": "r²SCAN, with Bader's analysis of the density", "program": "our DFT code", "known_error": "In our tests on over 100 crystals, our DFT code's and VASP's mean charges of an element differed by 0.01 e in the median, and by about 0.3 e at most, in perchlorates, where our DFT code's match a calculation with all the electrons."}, "notes": ["A Bader charge is not an oxidation state: in a salt it's usually smaller, and in an alloy it also counts how the atoms share the space.", "Our own script averages the atoms' charges, and gives any maximum of the density on a bond between two like atoms of a non-metal or metalloid to those atoms.", "Electrons between the atoms, as in an electride, count as an atom's unless the density has a maximum there."], "values": {"mean_charges_e": {"Pd": -0.2, "Ag": 0.08}, "mean_basin_volumes_Å3": {"Pd": 17.1, "Ag": 16.3}}, "structure": {"cell": {"a": 9.022, "b": 4.053, "c": 6.378, "beta": 98.09}, "sites": [["Pd", "4i", 0.429, 0, 0.287], ["Ag", "2a", 0, 0, 0], ["Ag", "4i", 0.1417, 0, 0.43], ["Ag", "4i", 0.2859, 0, 0.8569]], "relaxed_in": "r²SCAN", "starting_structure": "a calculated one from the Alexandria database"}, "ground_state": {"method": "r²SCAN", "program": "our DFT code", "energy_above_hull_meV_per_atom": 0, "magnetic_order": "none"}, "run_times": {"this_property": ["Our DFT code, r²SCAN single point with Bader charges (7 atoms, 784 k-points): 13 s on 16 vCPUs (AMD EPYC)."]}}